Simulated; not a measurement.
{"formula": "(HBr)(HI)", "space_group": "Cm", "property": "relaxed structure and formation energy", "method": {"name": "r²SCAN+rVV10", "program": "dft", "known_error": "On molecular and organic crystals with hydrogen in our tests, none with a Hubbard U, it put 14 formation energies 0.1 eV per atom below their measured enthalpies, and made volumes 5% too small, on average. Its competing phases and elements may have used any of our builds. Put on one zero, their energies agreed within 0.13 meV per atom in nine of ten, but about one magnetic run in fifty ended in another state."}, "notes": ["The values with spin–orbit coupling rest on a further run, with no atom moved. All the others leave it out.", "The hull is built from a list of measured and predicted phases of these elements, in the same method. Most of those were relaxed by a learned potential and then loosely by DFT, which in a few left the potential's cell as it was.", "The formation energy leaves out zero-point energy, which matters with so much hydrogen.", "The cohesive energy is relative to free atoms, and not to free molecules.", "A label such as H1 counts that element's sites, in the structure's order.", "Our list of phases has no other structure of this formula, so none was compared.", "In a crystal of molecules, the gap in r²SCAN+rVV10 was typically 35 to 45% narrower than by G₀W₀ in our tests.", "With spin–orbit coupling a gap in r²SCAN+rVV10 is usually too narrow, so it needn't be nearer the real one than the gap without."], "structure": {"cell": {"a": 5.562, "b": 6.446, "c": 5.575, "beta": 89.57}, "sites": [["H", "2a", 0, 0, 0], ["H", "2a", 0.1268, 0, 0.4859], ["I", "2a", 0.3371, 0, 0.6899], ["Br", "2a", 0.8079, 0, 0.1787]], "relaxed_in": "r²SCAN+rVV10", "before_relaxation": {"source": "a calculated one from the Alexandria database", "space_group": "Cm", "cell": {"a": 5.759, "b": 7.837, "c": 5.833, "beta": 90.61}, "sites": [["H", "2a", 0, 0, 0], ["H", "2a", 0.1093, 0, 0.4896], ["I", "2a", 0.3101, 0, 0.6943], ["Br", "2a", 0.8192, 0, 0.1758]]}}, "values": {"formation_energy_eV_per_atom": -0.123, "energy_above_hull_meV_per_atom": 11, "cohesive_energy_eV_per_atom": 2.02, "band_gap_eV": 3.95, "gap_is_direct": false, "least_direct_gap_eV": 4.5, "density_g_per_cm3": 3.47, "volume_Å3_per_atom": 24.99, "magnetic_order": "none", "formation_energy_with_spin_orbit_eV_per_atom": -0.115, "band_gap_with_spin_orbit_eV": 3.78, "least_direct_gap_with_spin_orbit_eV": 4.34, "dimensions_of_bonding": 0, "is_polar": true, "nearest_neighbours_Å": {"H–Br": 1.46, "H–I": 1.64}, "neighbours": {"H1": "1 Br at 1.46 Å, facing 1 I at 2.54 Å (Br–H···I 180°)", "H2": "1 I at 1.64 Å, facing 1 Br at 2.47 Å (I–H···Br 180°)", "I": "1 H at 1.64 Å", "Br": "1 H at 1.46 Å"}, "lowest_mixture_of_other_formulas": [{"formula": "HBr", "space_group": "Cmc2_1", "share_of_atoms": 0.5, "formation_energy_eV_per_atom": -0.264, "structure_is_from": "the Materials Project"}, {"formula": "H2", "space_group": "I4/mmm", "share_of_atoms": 0.25, "formation_energy_eV_per_atom": -0.004, "structure_is_from": "the Materials Project"}, {"formula": "I2", "share_of_atoms": 0.25}], "energy_above_that_mixture_meV_per_atom": 11}, "notes_on_the_results": {"notes": ["DFT reaches this structure both by itself and after a learned potential has taken the relaxation's first steps. No distortion of lower symmetry was looked for, except any that an order of spins or orbitals brings, so the crystal may be unstable against one.", "The strongest bonds, judged by their lengths, form separate HBr and HI groups, and the shortest contact between those is H–Br at 2.47 Å. Between atoms other than H it is I–Br at 3.79 Å.", "The formation energy is relative to H₂ molecules, solid I₂ and solid Br₂.", "No moments survive from a start with parallel spins.", "The band gap is indirect, from Γ to the zone-boundary point k = (0, 1, 0). The least direct gap lies at Γ. Here k is in the reciprocal axes of the conventional cell."]}, "run_times": {"relaxation_and_ground_state": ["The learned potential PET-MAD, first guess at the structure, which DFT may not use (4 atoms): 15 s on 4 vCPUs (Intel Xeon).", "r²SCAN+rVV10 single point, 3 runs (4 atoms): from 6 s (60 k-points) to 11 s (100 k-points, spin-polarised) on 4 vCPUs (Intel Xeon), summing to 27 s.", "r²SCAN+rVV10 relaxation, 4 runs (4 atoms): from 8 s (96 k-points, 2 steps) to 17 s (100 k-points, 8 steps) on 4 vCPUs (Intel Xeon), summing to 47 s.", "r²SCAN+rVV10 relaxation (4 atoms, 392 k-points, 2 steps): 11 s on 16 vCPUs (Intel Xeon).", "r²SCAN+rVV10 single point with band energies, 4 runs (4 atoms, 96 k-points): from 8 s (bands at 20 k-points) to 15 s (bands at 151 k-points) on 4 vCPUs (Intel Xeon), summing to 40 s.", "r²SCAN+rVV10+SOC single point with band energies (4 atoms, 60 k-points, bands at 11 k-points): 10 s on 4 vCPUs (Intel Xeon).", "r²SCAN+rVV10+SOC single point with band energies (4 atoms, 60 k-points, with a search for the band edges over many further k-points): 9 s on 16 vCPUs (Intel Xeon).", "Together these used 15 vCPU-minutes."]}}